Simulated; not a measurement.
{"formula": "NaMn5Cl12", "space_group": "C2/m", "property": "orbital make-up of the electronic states", "method": {"name": "r²SCAN+U+rVV10 (U = 1.7 eV on Mn), with Löwdin's projections of the states", "program": "our DFT code", "known_error": "In our tests on eleven compounds of Cr to Ni, VASP's U, which acts on other orbitals than our DFT code's, gave the d states 1 to 9 points more of the valence edge, in one made the lowest empty state another band's, and moved the d states' centre up by up to 0.4 eV and the anion's p down by up to 0.6 in the five where those were compared, while another choice of orbitals often changes a share by 10 to 60% of itself."}, "notes": ["Our DFT code projects the states on free atoms' orbitals, made orthogonal by Löwdin's method, and our own script averages over energy, so counts and shares are approximate.", "A shell's centre is the mean energy of the middle 80% of its filled states, over all its element's atoms, and its marks are the means around their 10% and 90% points. Its count includes its share of the bonds, so a formally empty shell has one too.", "Energies are from the valence-band top, and states are counted down to −12 eV, or −17 for Cl 3p. A shell may have gaps between its marks, so its centre is a mean and needn't be a level. Weight in a distant band can pull a mark far out, and the centre too.", "The U lowers the filled states of the shell that it acts on and raises the empty ones, so these figures depend on its size.", "The shares of the highest filled and the lowest empty state are means over any states that are degenerate with them. Those within 0.3 eV can differ, since a flatter band nearby can outweigh that state.", "The rest of the states lies in shells that aren't named, such as most elements' outer s, or in no orbital, as between the atoms. Most metals' empty p shells aren't projected on, so their neighbours' counts and shares take in part of that weight.", "The remaining notes are on the crystal's structure and ground state.", "In our tests on five chlorides and bromides, the gap in r²SCAN with a U was up to 1.5 eV too narrow.", "r²SCAN+U+rVV10 can choose the wrong magnetic order, or give one to a crystal that really has none."], "caution": "The crystal's structure or ground state is in some doubt; see the notes after the results.", "values": {"filled_shells": {"Mn 3d": {"electrons_per_atom": 5.2, "centre_eV": -3.16, "lower_mark_eV": -4.5, "upper_mark_eV": -1.0}, "Cl 3p": {"electrons_per_atom": 5.6, "centre_eV": -2.62, "lower_mark_eV": -4.3, "upper_mark_eV": -1.0}}, "shares_within_0.3_eV_of_the_valence_band_top_percent": {"Cl 3p": 67, "Mn 3d": 32, "the rest": 1}, "shares_within_0.3_eV_of_the_conduction_band_bottom_percent": {"Cl 3p": 64, "Mn 3d": 35, "the rest": 1}, "shares_of_the_highest_filled_state_percent": {"Cl 3p": 65, "Mn 3d": 33, "the rest": 2}, "shares_of_the_lowest_empty_state_percent": {"Cl 3p": 63, "Mn 3d": 35, "the rest": 2}, "other_spins_edge_below_the_valence_band_top_eV": 1.03, "other_spins_edge_above_the_conduction_band_bottom_eV": 3.5, "top_and_bottom_have_opposite_spins": false}, "structure": {"cell": {"a": 6.383, "b": 11.152, "c": 11.777, "beta": 80.23}, "sites": [["Na", "2a", 0, 0, 0], ["Mn", "2d", 0, 0.5, 0.5], ["Mn", "4g", 0, 0.3349, 0], ["Mn", "4h", 0, 0.1664, 0.5], ["Cl", "4i", 0.1283, 0, 0.6204], ["Cl", "4i", 0.3224, 0, 0.1223], ["Cl", "8j", 0.1292, 0.3334, 0.6189], ["Cl", "8j", 0.227, 0.1807, 0.8805]], "relaxed_in": "r²SCAN+U+rVV10 (U = 1.7 eV on Mn)", "starting_structure": "a calculated one from the Alexandria database"}, "ground_state": {"method": "r²SCAN+U+rVV10", "program": "our DFT code", "energy_above_hull_meV_per_atom": 10, "magnetic_order": "ferromagnetic", "kind_of_order_is_decided_in_this_method": false}, "notes_on_the_results": {"notes": ["The remaining notes are on the crystal's structure and ground state.", "A distortion to a lower symmetry strains the crystal by up to 1.2% and shifts atoms by up to 0.07 Å, which is averaged out in the structure that is given.", "The electrons with a U may settle in several states, and this is the lowest that a search found in this cell."]}, "run_times": {"this_property": ["Our DFT code, r²SCAN+U+rVV10 single point with density of states (36 atoms, 45 k-points, 225-point k-mesh for the density of states, spin-polarised): 6.9 min on 16 vCPUs (AMD EPYC)."]}}